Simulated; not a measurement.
{"formula": "AgCu2F8", "space_group": "I222", "property": "relaxed structure and formation energy", "method": {"name": "r²SCAN", "program": "dft", "known_error": "On oxides and halides in our tests, it missed measured formation enthalpies by 0.07 eV per atom and volumes by 1% on average. Its competing phases and elements may have used any of our builds. Put on one zero, their energies agreed within 0.13 meV per atom in nine of ten, but about one magnetic run in fifty ended in another state."}, "notes": ["A learned potential took the relaxation's first steps, and DFT finished it. No distortion of lower symmetry was looked for, except any that an order of spins or orbitals brings, so the crystal may be unstable against one.", "The hull is built from a list of measured and predicted phases of these elements, in the same method. Most of those were relaxed by a learned potential and then loosely by DFT, which in a few left the potential's cell as it was.", "In our tests the cohesive energies of 22 transition metals missed by 0.4 eV per atom on average, and a compound carries its elements' errors in proportion.", "A label such as F1 counts that element's sites, in the structure's order.", "The formation energy is relative to fcc Ag, fcc Cu and F₂ molecules.", "r²SCAN can choose the wrong magnetic order, or give one to a crystal that really has none."], "caution": "Some of these results are doubtful; see the notes after them.", "values": {"formation_energy_eV_per_atom": -1.443, "energy_above_hull_meV_per_atom": 132, "cohesive_energy_eV_per_atom": 3.05, "band_gap_eV": 0.49, "gap_is_direct": true, "least_direct_gap_eV": 0.49, "density_g_per_cm3": 4.51, "volume_Å3_per_atom": 12.96, "magnetic_order": "ferromagnetic", "kind_of_order_is_decided_in_this_method": false, "net_moment_μB_per_formula_unit": 1.0, "dimensions_of_bonding": 3, "is_polar": false, "nearest_neighbours_Å": {"Cu–F": 1.76, "Ag–F": 2.17}, "neighbours": {"Ag": "8 F (4 at 2.17 and 4 at 2.54 Å)", "Cu": "6 F (2 at 1.76, 2 at 1.77 and 2 at 2.54 Å) [CuF₄ square; 2 more F at 2.95 Å]", "F1": "2 Cu at 1.76 and 2.54 Å and 1 Ag at 2.54 Å", "F2": "1 Cu at 1.77 Å and 1 Ag at 2.17 Å (Cu–F–Ag 128°)"}, "shortest_distances_of_other_pairs_Å": {"Ag–Cu": 3.55, "Cu–Cu": 3.7}, "lowest_mixture_of_other_formulas": [{"formula": "AgCuF5", "space_group": "P-1", "share_of_atoms": 0.636, "formation_energy_eV_per_atom": -1.526, "structure_is_by_analogy": true}, {"formula": "CuF3", "space_group": "R-3c", "share_of_atoms": 0.364, "formation_energy_eV_per_atom": -1.662, "structure_is_from": "our own calculations"}], "energy_above_that_mixture_meV_per_atom": 132}, "structure": {"cell": {"a": 5.2, "b": 5.205, "c": 10.534}, "sites": [["Ag", "2a", 0, 0, 0], ["Cu", "4j", 0, 0.5, 0.2707], ["F", "8k", 0.1743, 0.3301, 0.8447], ["F", "8k", 0.1858, 0.3451, 0.6111]], "relaxed_in": "r²SCAN", "before_relaxation": {"source": "a calculated one from the Alexandria database", "space_group": "I422", "cell": {"a": 5.399, "c": 10.259}, "sites": [["Ag", "2a", 0, 0, 0], ["Cu", "4d", 0, 0.5, 0.25], ["F", "16k", 0.1602, 0.3231, 0.8716]]}}, "notes_on_the_results": {"notes": ["The crystal's relaxation began in space group I422 with 11 atoms in the primitive cell, and didn't keep that symmetry.", "Through its 8 F, Ag shares edges with 4 Cu, and corners with 4 Cu. Through its 6 F, Cu shares edges with 2 Ag, and corners with 2 Ag and 4 Cu (Cu–F–Cu 118°).", "Another structure of this formula, one built by analogy with a form of AgAu₂F₈, in space group P2_1/c, lies 25 meV per atom below the crystal. That structure has a formation energy of −1.468 eV per atom and 12.4 Å³ per atom, and is listed with 22 atoms in its primitive cell. On its own mesh of k-points, that structure's gap is 0.8 eV in r²SCAN (a full calculation may find another magnetic order, and a gap that differs by about 1 eV).", "The magnetic order is undecided, since the lowest states are too close to rank with confidence.", "The gap depends on the order: in r²SCAN and on the same k-points, another state, with opposed spins and no net moment, has a gap that is 0.11 eV wider.", "The band gap is direct, at the zone-boundary point k = (0, 0, 1). Both edges of the gap belong to the minority spin. Here k is in the reciprocal axes of the conventional cell.", "Without a U, the gap in r²SCAN of a compound with moments on an open d shell can be several times too narrow."]}, "run_times": {"relaxation_and_ground_state": ["The learned potential PET-MAD, first guess at the structure, which DFT may not use (11 atoms): 11 s on 4 vCPUs (AMD EPYC).", "r²SCAN single point, 18 runs: from 8 s (11 atoms, 200 k-points, light settings) to 39 s (22 atoms, 100 k-points, spin-polarised, light settings) on 4 vCPUs (AMD EPYC), summing to 5.8 min.", "r²SCAN single point, 13 runs (spin-polarised): from 9 s (22 atoms, 100 k-points, light settings) to 2.5 min (44 atoms, 128 k-points, light settings) on 16 vCPUs (AMD EPYC), summing to 6.2 min.", "r²SCAN relaxation, 9 runs (spin-polarised): from 14 s (11 atoms, 245 k-points, 5 steps) to 74 s (22 atoms, 144 k-points, 12 steps) on 16 vCPUs (AMD EPYC), summing to 6.3 min.", "r²SCAN single point with band energies (11 atoms, 245 k-points, bands at 135 k-points, spin-polarised): 20 s on 16 vCPUs (AMD EPYC).", "r²SCAN single point with band energies (11 atoms, 245 k-points, bands at 4 k-points, spin-polarised): 28 s on 4 vCPUs (AMD EPYC).", "Together these used 3.9 vCPU-hours."]}}